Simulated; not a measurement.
{"material": "amorphous Ga₈₃Zn₉Sn₈ oxide", "family": "amorphous oxide semiconductors", "design": {"base": "Ga", "second": "Zn", "second_percent": 9, "third": "Sn", "third_percent": 8, "fourth": null, "fourth_percent": 0}, "nominal_atomic_percent": {"Ga": 33.27, "O": 59.92, "Sn": 3.21, "Zn": 3.61}, "method": "One cell of this glass, which learned potentials quenched from the melt and DFT then relaxed. One cell's values scatter about the glass's. Springs kept the hot anions from pairing. So fast a quench leaves more disorder than a real glass has, and the composition may really crystallise or unmix. VASP then calculated the cells in r²SCAN+rVV10 at one k-point, without spin. A cell counts as relaxed if no force is over 0.15 eV/Å. A learned potential proposes how the ions follow a strain or a field, and directions in which it slides are pinned. That can leave one cell's modulus a fifth too high. The moduli are Voigt's averages, an upper bound. Neighbours are counted within 1.32 times the cation's usual distance to its three nearest anions, and their means are over the cations. The mean bond length averages each kind of bond's median. The formation energy is from the elements' crystals and molecules, whose runs had their own cutoff and k-meshes, with no correction. The electrons' responses are plain r²SCAN's. The spectrum is of independent electrons on a finer mesh, with the empty bands raised by HSE06's shift. Tauc's line is fitted where α is 30,000 to 200,000 per cm, and no gap is given where it ends well below the cells' lowest transitions. The index is at 633 nm, from ε∞ in a finite field, with that spectrum's dispersion.", "check_against_measurements": {"summary": "Against measurements on dense films and bulk glasses of oxides and oxynitrides, this method's mean error, and its root-mean-square error in a change, were: density 1% low and 5% (45 cases); Young's modulus 18% low and 21% (29 cases); index 1% high and 3% (34 cases); dielectric constant κ 3% low and 37% (76 cases); Tauc gap 13% low and 23% (31 cases, and 1 with no value). Over amorphous materials of all sorts, they were 1% high and 2% for 50 bond lengths, and 1% high and 13% for 53 coordination numbers. No formation energy or thermal conductivity was compared.", "properties": {"density": {"bar": "met", "least_change_taken_as_resolved": "12%"}, "Young's modulus": {"bar": "missed, with an error in a change of 21% (23% among films), against a bar of 11% and 64% for predicting no change", "least_change_taken_as_resolved": "26%"}, "refractive index": {"bar": "missed, with an error in a change of 4.1% among films, against a bar of 3.5% and 19% for predicting no change", "least_change_taken_as_resolved": "7%"}, "dielectric constant κ": {"bar": "missed, with an error in a change of 37% (45% among films), against a bar of 15% and 90% for predicting no change", "least_change_taken_as_resolved": "57%"}, "mean bond length": {"bar": "missed, with an error in a change of 2.7% among films, against a bar of 2% and 22% for predicting no change", "least_change_taken_as_resolved": "4%"}, "mean coordination number": {"bar": "missed, with an error in a change of 13% (15% among films), against a bar of 10% and 69% for predicting no change", "least_change_taken_as_resolved": "17%"}}}, "atoms_in_the_cell": {"Ga": 34, "O": 61, "Sn": 3, "Zn": 4}, "density_g_per_cm3": 5.335, "youngs_modulus_gpa": 113.337, "mean_coordination": 4.585, "mean_bond_length_angstrom": 1.907, "formation_energy_ev_per_atom": -1.962, "static_dielectric_constant": 11.166, "refractive_index": 1.897, "bulk_modulus_gpa": 99.268, "shear_modulus_gpa": 43.268, "electronic_dielectric_constant": 3.489, "hse06_gap_between_levels_at_gamma_ev": 3.387, "failures": [], "structure_from_the_learned_potential": {"cubic_cell_side_angstrom": 10.751, "positions_angstrom": {"Ga": [[3.86, 2.165, 1.422], [8.194, 5.432, 0.488], [6.463, 5.157, 7.838], [7.201, 9.474, 5.226], [0.812, 1.34, 0.016], [0.509, 6.058, 10.114], [4.892, 5.191, 5.072], [10.284, 3.792, 3.907], [2.999, 2.684, 5.428], [9.438, 0.016, 1.802], [3.501, 0.569, 7.531], [9.158, 6.926, 4.804], [9.799, 4.876, 7.01], [1.943, 10.261, 1.795], [6.638, 7.71, 2.701], [8.972, 1.519, 6.221], [8.852, 7.203, 8.289], [9.509, 7.577, 1.862], [0.663, 0.578, 4.437], [3.873, 7.827, 1.666], [8.373, 2.586, 1.107], [6.09, 7.517, 9.948], [5.08, 7.872, 6.893], [2.588, 3.749, 9.641], [1.709, 9.207, 9.621], [2.131, 4.962, 1.92], [0.616, 2.428, 7.585], [2.147, 8.698, 6.455], [4.449, 10.121, 10.321], [5.674, 2.18, 9.89], [5.381, 4.884, 2.044], [8.316, 2.813, 9.096], [6.16, 0.11, 2.186], [3.419, 6.73, 9.153]], "O": [[8.745, 10.429, 5.578], [3.525, 10.02, 6.153], [6.668, 4.265, 0.923], [5.588, 4.233, 6.515], [5.972, 10.23, 4.104], [7.549, 2.399, 5.412], [1.807, 7.366, 9.929], [3.456, 7.984, 7.768], [8.898, 3.557, 2.669], [4.61, 1.675, 5.614], [3.035, 9.523, 3.145], [6.582, 3.511, 8.684], [5.515, 6.631, 8.322], [5.137, 0.828, 0.438], [3.179, 9.234, 0.607], [8.99, 3.89, 10.508], [10.333, 7.4, 3.479], [0.802, 9.797, 5.457], [7.714, 6.712, 9.885], [2.384, 6.786, 2.192], [5.792, 9.047, 1.715], [2.945, 5.088, 8.432], [10.338, 2.089, 4.829], [5.896, 4.428, 3.754], [0.753, 4.098, 6.743], [7.898, 6.562, 1.999], [1.855, 7.066, 5.674], [5.025, 6.943, 5.37], [9.445, 5.068, 5.097], [6.372, 9.16, 6.823], [7.61, 7.914, 4.285], [3.717, 3.985, 2.037], [2.22, 1.344, 1.258], [3.195, 4.447, 5.187], [2.353, 1.376, 4.279], [9.924, 1.498, 0.771], [7.807, 0.977, 2.217], [1.609, 4.733, 0.142], [7.642, 1.18, 7.69], [4.068, 2.995, 10.397], [10.408, 0.854, 7.307], [0.794, 10.203, 0.121], [3.06, 10.487, 9.121], [0.308, 10.62, 2.765], [7.448, 1.748, 10.35], [5.044, 1.34, 8.264], [1.005, 9.076, 7.923], [8.873, 9.066, 8.49], [9.566, 7.681, 6.416], [1.209, 2.481, 9.385], [5.097, 6.669, 2.528], [4.776, 1.306, 2.809], [8.08, 5.76, 7.309], [0.996, 4.649, 3.3], [4.496, 6.938, 10.697], [2.39, 1.982, 7.052], [5.894, 9.292, 9.562], [8.802, 9.155, 1.432], [9.389, 3.139, 7.649], [10.018, 6.321, 0.64], [10.332, 6.028, 8.52]], "Sn": [[10.104, 9.593, 6.906], [4.036, 0.093, 4.314], [6.123, 2.287, 6.807]], "Zn": [[2.156, 5.416, 6.593], [7.452, 3.438, 3.868], [1.407, 6.882, 3.855], [7.219, 10.145, 8.376]]}}, "structure_relaxed_by_dft": {"cubic_cell_side_angstrom": 10.726, "positions_angstrom": {"Ga": [[3.853, 2.165, 1.424], [8.188, 5.405, 0.482], [6.439, 5.161, 7.823], [7.194, 9.449, 5.219], [0.803, 1.319, 0.004], [0.509, 6.021, 10.091], [4.884, 5.205, 5.036], [10.273, 3.785, 3.896], [2.993, 2.688, 5.385], [9.396, 0.022, 1.809], [3.498, 0.57, 7.499], [9.134, 6.904, 4.794], [9.775, 4.872, 6.981], [1.926, 10.224, 1.783], [6.62, 7.706, 2.7], [8.948, 1.516, 6.193], [8.832, 7.188, 8.269], [9.473, 7.557, 1.87], [0.662, 0.569, 4.424], [3.864, 7.842, 1.703], [8.35, 2.591, 1.101], [6.083, 7.51, 9.963], [5.06, 7.888, 6.892], [2.581, 3.721, 9.602], [1.723, 9.168, 9.61], [2.138, 4.965, 1.908], [0.61, 2.423, 7.543], [2.141, 8.667, 6.447], [4.433, 10.119, 10.293], [5.674, 2.191, 9.872], [5.378, 4.883, 2.031], [8.313, 2.785, 9.061], [6.145, 0.121, 2.164], [3.432, 6.696, 9.148]], "O": [[8.743, 10.404, 5.542], [3.539, 9.972, 6.129], [6.66, 4.216, 0.912], [5.551, 4.235, 6.501], [5.965, 10.182, 4.075], [7.522, 2.402, 5.388], [1.81, 7.321, 9.917], [3.438, 7.99, 7.788], [8.902, 3.587, 2.637], [4.597, 1.656, 5.609], [3.064, 9.481, 3.109], [6.58, 3.512, 8.664], [5.49, 6.634, 8.323], [5.142, 0.833, 0.457], [3.149, 9.211, 0.576], [8.992, 3.876, 10.459], [10.319, 7.39, 3.479], [0.813, 9.774, 5.456], [7.703, 6.686, 9.855], [2.362, 6.792, 2.172], [5.745, 9.022, 1.688], [2.962, 5.057, 8.398], [10.318, 2.083, 4.813], [5.896, 4.413, 3.74], [0.758, 4.094, 6.69], [7.86, 6.525, 1.997], [1.846, 7.04, 5.665], [4.991, 6.96, 5.364], [9.4, 5.042, 5.072], [6.364, 9.168, 6.825], [7.581, 7.873, 4.298], [3.714, 3.978, 2.044], [2.215, 1.331, 1.246], [3.186, 4.453, 5.132], [2.355, 1.358, 4.244], [9.898, 1.497, 0.776], [7.781, 1.011, 2.235], [1.596, 4.686, 0.141], [7.624, 1.184, 7.658], [4.068, 3.001, 10.379], [10.374, 0.838, 7.306], [0.755, 10.152, 0.121], [3.036, 10.499, 9.102], [0.297, 10.568, 2.763], [7.444, 1.715, 10.319], [5.039, 1.344, 8.248], [0.993, 9.038, 7.918], [8.846, 9.054, 8.481], [9.55, 7.668, 6.406], [1.202, 2.456, 9.343], [5.074, 6.653, 2.571], [4.765, 1.314, 2.821], [8.05, 5.759, 7.267], [1.006, 4.66, 3.301], [4.495, 6.903, 10.714], [2.38, 1.975, 7.008], [5.878, 9.28, 9.542], [8.69, 9.136, 1.526], [9.371, 3.128, 7.599], [9.992, 6.311, 0.64], [10.308, 5.997, 8.495]], "Sn": [[10.083, 9.571, 6.899], [4.038, 0.081, 4.298], [6.105, 2.3, 6.787]], "Zn": [[2.171, 5.403, 6.577], [7.467, 3.453, 3.852], [1.402, 6.813, 3.854], [7.206, 10.15, 8.395]]}}, "run_times": ["melt and quench on the learned potential PET-MAD-S 1.6 (with VASP's single points, to correct its pressure), 6 runs (102 to 103 atoms): 3,135 to 5,576 s each on 16 vCPUs (AMD EPYC, Intel Xeon).", "r²SCAN+rVV10 relaxation in VASP, 6 runs (102 to 103 atoms): 894 to 4,007 s each on 16 vCPUs (AMD EPYC, Intel Xeon).", "r²SCAN response to a field in VASP, 4 runs (102 to 103 atoms): 2,298 to 3,729 s each on 16 vCPUs (AMD EPYC).", "r²SCAN+rVV10 force constants in VASP, 4 runs (102 to 103 atoms): 1,231 to 4,932 s each on 16 vCPUs (AMD EPYC, Intel Xeon).", "r²SCAN+rVV10 elastic constants in VASP, 6 runs (102 to 103 atoms): 2,611 to 3,530 s each on 16 vCPUs (AMD EPYC, Intel Xeon).", "HSE06 levels in VASP, 4 runs (102 to 103 atoms): 391 to 473 s each on 16 vCPUs (AMD EPYC).", "r²SCAN optical spectrum in VASP, 4 runs (102 to 103 atoms): 1,314 to 2,443 s each on 16 vCPUs (AMD EPYC, Intel Xeon).", "r²SCAN response to a field in VASP (again, by damped steps, as the Born charges had missed their sum rule) (102 atoms): 3,240 s on 16 vCPUs (Intel Xeon)."]}